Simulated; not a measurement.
{"reaction": "Sn(NMe2)3 → Sn(NMe2)2 + NMe2", "what": "Loss of NMe2 from tris(dimethylamido)tin as a radical, in the gas", "ligands": {"NMe2": "dimethylamido"}, "about": "Each species is calculated as one uncharged molecule in vacuum, in its lowest form found, whatever its form in a real solid, liquid or vapour. Molecules are chosen to fill series, and some have never been made.", "series": ["Loss of NMe2 from M(NMe2)3 as a radical, in the gas", "Loss of X from SnX3 as a radical, in the gas", "Loss of NMe2 from Sn(NMe2)ₙ as a radical, in the gas"], "method": {"program": "The DFT code, in Gaussian basis sets, with all electrons and scalar relativity (X2C).", "structures": "Shapes, conformers and spins were searched with the learned potential OrbMol-v2. The lowest few of each spin were then relaxed in PBE0-D3(BJ), which also gave the harmonic vibrations. That used x2c-TZVPPall on C and H, and the energies' basis on other atoms.", "energies": "Single points on those structures, each with a search for lower electronic states, in x2c-TZVPPall (quadruple zeta from K on) with added diffuse functions, and with no counterpoise correction. Open shells are unrestricted, and so is a singlet where that lowers it. Each species has the spin that is lowest in ωB97M-V, which is the main method. ωB97M(2) is a double hybrid.", "CCSD(T)": "On restricted Hartree–Fock orbitals, in x2c-TZVPPall, plus MP2's change on going to x2c-QZVPPall with added diffuse functions. Hf to Hg instead have cc-pwCVTZ-PP and cc-pwCVQZ-PP, with core potentials. The valence is correlated, with any shells just under it, and the rest is frozen. It isn't extrapolated to a complete basis.", "thermal_terms": "An ideal gas at 1 bar, of rigid rotors with PBE0-D3(BJ)'s unscaled harmonic vibrations. The entropy of modes under about 100 cm⁻¹ is damped by Grimme's formula. Only one conformer counts, so entropies and free energies of floppy molecules are rough. All the methods share these terms, and the spin–orbit shift.", "charges_and_bond_orders": "Intrinsic charges and spin populations come from the DFT code's own form of intrinsic atomic orbitals, and bond orders are Wiberg–Mayer indices in similar orbitals.", "spin_orbit_coupling": "Its shift is that of self-consistent two-component PBE0, in a triple-zeta basis with spin–orbit core potentials on heavy atoms. A light degenerate radical has its first-order lowering instead, and a free F, Cl or Br atom has its hydride's shift plus that lowering (an atom's from the DFT code's built-in PBE atom)."}, "check_against_measurements": "This reaction counts as unchecked, as the check had too few cases like it. On 36 measured main-group bond enthalpies (nearly all to H, halogens or alkyls, and none of them to Ga or In), ωB97M-V is off by a mean of 10 kJ/mol (3.1%), and passes the marks that were set beforehand.", "check_of_the_search": "Of 139 random reactions that were searched again, with 2.5 times the effort and other random starts, 0 of 263 species and 2 of 32 saddles came out over 4 kJ/mol lower. The largest fall in a barrier was 41 kJ/mol (13%). The reaction enthalpies moved by a mean of 0.1 kJ/mol (0.04%). That leaves out 1 whose repeat hadn't ended.", "products_less_reactants": {"enthalpy_at_298_K_kJ_per_mol": {"ωB97M-V": 77.8, "PBE0-D3(BJ)": 82.8, "r²SCAN-D4": 87.0, "ωB97M(2)": 80.4, "CCSD(T)": 78.2}, "agreement": "The 5 values agree on its sign. They span 9 kJ/mol, or 12% of ωB97M-V's.", "its_parts_kJ_per_mol": {"ωB97M-V electronic energy": 86.3, "spin–orbit shift": 0.0, "PBE0-D3(BJ) zero-point energy": -9.1, "heating to 298 K": 0.7}, "PBE0-D3(BJ)_entropy_at_298_K_J_per_mol_K": 179, "ωB97M-V_Gibbs_energy_at_1_bar_kJ_per_mol": {"298 K": 25, "500 K": -13, "700 K": -50}, "D3(BJ)_dispersion's_part_of_PBE0's_value_kJ_per_mol": 14.7}, "the_broken_bond_in_PBE0-D3(BJ)": {"ligand": "NMe2", "distances_Å": {"Sn–N": 2.069}, "bond_order": 0.83, "relaxed_force_constant_N_per_m": 189, "ligand's_intrinsic_charge_e": -0.3, "ligand's_Bader_charge_e": -0.47, "electronic_energy_to_part_the_unrelaxed_fragments_kJ_per_mol": 128, "their_relaxation_afterwards_kJ_per_mol": {"the rest": -36, "the ligand": -2}}, "ceilings_on_the_rate": {"method": "A rough ceiling, as no path was searched: the equilibrium constant, times the rate at which the two products would rejoin if every collision of hard spheres 5 Å across did so, and at most kT/h. A barrier to rejoining, a change of spin or the need to line up makes the real rate lower, perhaps by powers of ten. It's the forward rate alone, in the high-pressure limit, so a small molecule at a reactor's pressure can be far slower, and a surface far faster. The rates aren't checked against measurements, and an error of 10 kJ/mol changes one 8-fold at 300 °C. The methods share their entropies, whose error can be tenfold too, and isn't in the spread.", "200 °C": {"log10_of_the_rate_per_s": {"ωB97M-V": 10.7, "PBE0-D3(BJ)": 10.1, "r²SCAN-D4": 9.7, "ωB97M(2)": 10.4, "CCSD(T)": 10.6}, "spread_across_methods_in_powers_of_ten": 1.0, "in_ωB97M-V": {"set_by": "the products' parting", "ΔH_kJ_per_mol": 76, "log10_of_the_prefactor_of_exp(−ΔH/RT)_per_s": 19.1}}, "300 °C": {"log10_of_the_rate_per_s": {"ωB97M-V": 12.2, "PBE0-D3(BJ)": 11.7, "r²SCAN-D4": 11.3, "ωB97M(2)": 11.9, "CCSD(T)": 12.1}, "spread_across_methods_in_powers_of_ten": 0.8, "in_ωB97M-V": {"set_by": "the products' parting", "ΔH_kJ_per_mol": 74, "log10_of_the_prefactor_of_exp(−ΔH/RT)_per_s": 19.0}}, "400 °C": {"log10_of_the_rate_per_s": {"ωB97M-V": 13.1, "PBE0-D3(BJ)": 12.8, "r²SCAN-D4": 12.5, "ωB97M(2)": 13.0, "CCSD(T)": 13.1}, "spread_across_methods_in_powers_of_ten": 0.6, "at the cap that kT/h sets": ["ωB97M-V", "CCSD(T)"]}}, "species": [{"species": "Sn(NMe2)3", "name": "tris(dimethylamido)tin", "formula": "C6H18N3Sn", "spin": "doublet", "⟨S²⟩_in_ωB97M-V": 0.764, "starts_relaxed": {"by the learned potential": 32, "by DFT, until clearly higher": 2}, "in_PBE0-D3(BJ)": {"bonds_to_the_centre": [{"ligand": "NMe2", "count": 3, "distances_Å": {"Sn–N": 2.069}, "bond_order": 0.83, "relaxed_force_constant_N_per_m": 189, "ligand's_intrinsic_charge_e": -0.3}], "angles_degrees": {"N–Sn–N": [101]}, "centre's_charge_e": {"intrinsic": 0.9, "Bader": 1.41}, "centre's_intrinsic_spin_population": 0.34, "dipole_moment_D": 0.36, "highest_filled_level_eV": -5.2, "orbital_gap_eV": 2.3, "zero_point_energy_kJ_per_mol": 639.6, "entropy_at_298_K_J_per_mol_K": 522, "strongest_harmonic_infrared_bands_[cm⁻¹,km/mol]": [[975, 198], [1231, 113], [1449, 114], [2956, 1004], [3004, 256]], "atoms_Å": "Sn 0.000 0.000 0.000; C -1.165 -0.045 2.796; N -1.514 -0.145 1.403; C -2.623 -1.034 1.175; H -0.318 0.631 2.938; H -0.903 -1.011 3.254; H -2.011 0.361 3.367; H -3.508 -0.668 1.715; H -2.440 -2.062 1.525; H -2.865 -1.068 0.112; C -0.984 -2.053 -2.000; N -0.987 -0.644 -1.701; C -0.980 0.171 -2.887; H -1.888 -2.320 -2.564; H -0.982 -2.646 -1.082; H -0.121 -2.371 -2.605; H -0.108 -0.006 -3.536; H -1.872 -0.046 -3.492; H -1.003 1.228 -2.617; C -0.476 2.938 0.684; N 0.031 2.044 -0.324; C 1.142 2.603 -1.050; H 0.277 3.221 1.437; H -0.819 3.870 0.214; H -1.324 2.484 1.197; H 1.509 1.901 -1.802; H 1.992 2.880 -0.407; H 0.827 3.515 -1.575"}}, {"species": "Sn(NMe2)2", "name": "bis(dimethylamido)tin", "formula": "C4H12N2Sn", "spin": "singlet", "spins_tried": ["singlet", "triplet"], "starts_relaxed": {"by the learned potential": 38, "by DFT, until clearly higher": 2}, "in_PBE0-D3(BJ)": {"bonds_to_the_centre": [{"ligand": "NMe2", "count": 2, "distances_Å": {"Sn–N": 2.044}, "bond_order": 0.98, "relaxed_force_constant_N_per_m": 270, "ligand's_intrinsic_charge_e": -0.33}], "angles_degrees": {"N–Sn–N": [99]}, "centre's_charge_e": {"intrinsic": 0.67, "Bader": 1.09}, "dipole_moment_D": 0.32, "highest_filled_level_eV": -5.69, "orbital_gap_eV": 4.2, "zero_point_energy_kJ_per_mol": 427.7, "entropy_at_298_K_J_per_mol_K": 421, "strongest_harmonic_infrared_bands_[cm⁻¹,km/mol]": [[984, 211], [1237, 68], [2965, 467], [2970, 68], [2997, 197]], "atoms_Å": "Sn 0.000 0.000 0.000; C 0.663 -2.885 -0.578; N 1.199 -1.654 -0.057; C 2.598 -1.756 0.256; H 1.229 -3.236 -1.453; H -0.379 -2.757 -0.886; H 0.685 -3.694 0.167; H 2.795 -2.432 1.102; H 3.016 -0.780 0.502; H 3.160 -2.150 -0.603; C 0.815 2.510 1.457; N 1.024 1.087 1.395; C 1.882 0.613 2.447; H 0.431 2.823 2.439; H 1.744 3.072 1.280; H 0.094 2.833 0.700; H 1.521 0.959 3.426; H 1.906 -0.476 2.471; H 2.916 0.974 2.343"}}, {"species": "NMe2", "name": "dimethylaminyl radical", "formula": "C2H6N", "smiles": "C[N]C", "spin": "doublet", "⟨S²⟩_in_ωB97M-V": 0.754}], "run_times": ["search over shapes, conformers and spins, with the learned potential OrbMol-v2, 3 runs (9 to 28 atoms): 11 to 192 s each on 4 vCPUs (AMD EPYC).", "PBE0-D3(BJ) relaxations and vibrations, in the DFT code (28 atoms): 373 s on 16 vCPUs (AMD EPYC).", "single points in four functionals, with PBE0's charges and bond orders, in the DFT code (28 atoms): 77 s on 16 vCPUs (AMD EPYC).", "PBE0-D3(BJ) relaxations and vibrations, in the DFT code (19 atoms): 229 s on 8 vCPUs (AMD EPYC).", "single points in four functionals, with PBE0's charges and bond orders, in the DFT code (19 atoms): 103 s on 8 vCPUs (AMD EPYC).", "PBE0-D3(BJ) relaxations and vibrations, in the DFT code (9 atoms): 16 s on 4 vCPUs (AMD EPYC).", "single points in four functionals, with PBE0's charges and bond orders, in the DFT code (9 atoms): 31 s on 4 vCPUs (AMD EPYC).", "PBE0 single points without and with spin–orbit coupling, in the DFT code, 2 runs (19 to 28 atoms): 17 to 111 s each on 8 vCPUs (AMD EPYC).", "CCSD(T) in a triple-zeta basis, and MP2 in a quadruple-zeta one, in the DFT code (28 atoms): 130 s on one H100.", "CCSD(T) in a triple-zeta basis, and MP2 in a quadruple-zeta one, in the DFT code (19 atoms): 346 s on 16 vCPUs (AMD EPYC).", "PBE0 single points without and with spin–orbit coupling, in the DFT code (9 atoms): 23 s on 4 vCPUs (AMD EPYC).", "CCSD(T) in a triple-zeta basis, and MP2 in a quadruple-zeta one, in the DFT code (9 atoms): 28 s on 8 vCPUs (AMD EPYC).", "PBE0-D3(BJ) single points of the two unrelaxed fragments, in the DFT code (19 atoms): 21 s on 8 vCPUs (AMD EPYC)."]}